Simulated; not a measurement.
{"formula": "ScPSe2S2", "space_group": "P-1", "property": "band gap", "method": {"name": "HSE06, without phonons or spin–orbit coupling, but for the values that name the coupling", "program": "dft", "known_error": "In our tests on 150 semiconductors to which it gave 1 to 4 eV, HSE06 missed the measured gap by 0.3 eV on average, and was up to about 1 eV too narrow in ionic ones."}, "caution": "The crystal's structure or ground state is in some doubt; see the notes after the results.", "structure": {"cell": {"a": 6.4, "b": 6.719, "c": 6.862, "alpha": 83.04, "beta": 89.08, "gamma": 79.59}, "sites": [["Sc", "2i", 0.2113, 0.187, 0.0672], ["P", "2i", 0.317, 0.7793, 0.81], ["Se", "2i", 0.0702, 0.0563, 0.736], ["Se", "2i", 0.1186, 0.5475, 0.7796], ["S", "2i", 0.4111, 0.7853, 0.0946], ["S", "2i", 0.422, 0.2499, 0.3587]], "relaxed_in": "r²SCAN+rVV10", "starting_structure": "a calculated one from the Open Quantum Materials Database"}, "values": {"band_gap_eV": 2.25, "gap_type": "direct", "valence_top_at": "Γ", "conduction_bottom_at": "Γ", "least_direct_gap_eV": 2.25, "band_gap_with_spin_orbit_eV": 2.23}, "ground_state": {"method": "r²SCAN+rVV10", "program": "dft", "energy_above_hull_meV_per_atom": 10, "band_gap_eV": 1.62, "magnetic_order": "none"}, "notes_on_the_results": {"notes": ["The gap with spin–orbit coupling is HSE06's, less the 0.02 eV that the coupling takes from the gap in r²SCAN on this structure.", "The remaining notes are on the crystal's structure and ground state.", "Another structure of this formula, one from OQMD in space group P-1 too but with its atoms arranged differently, lies 6 meV per atom below the crystal."]}, "run_times": {"this_property": ["HSE06 single point with band energies (12 atoms, 36 k-points, bands at 7 k-points): 25 s on 16 vCPUs (AMD EPYC).", "r²SCAN single point (12 atoms, 36 k-points): 10 s on 4 vCPUs (AMD EPYC).", "r²SCAN single point (12 atoms, 144 k-points): 10 s on 16 vCPUs (AMD EPYC).", "r²SCAN single point with band energies (12 atoms, 36 k-points, bands at 100 k-points): 14 s on 16 vCPUs (AMD EPYC).", "r²SCAN single point with band energies, 2 runs (12 atoms, 36 k-points): 13 s (bands at 15 k-points) and 16 s (bands at 24 k-points) on 4 vCPUs (AMD EPYC).", "r²SCAN+SOC single point with band energies (12 atoms, 36 k-points, with a search for the band edges over many further k-points): 15 s on 16 vCPUs (AMD EPYC).", "Together these used 20 vCPU-minutes.", "Of these, the runs added for a study of the band edges with spin–orbit coupling (methods run: r²SCAN, r²SCAN+SOC) used 13 vCPU-minutes.", "A calculation may also rest on runs that weren't added for it."]}}